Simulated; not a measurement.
{"formula": "Hf4Rh5Ir", "space_group": "C2/m", "property": "optical response and colour of a metal", "method": {"name": "r²SCAN", "program": "dft", "known_error": "In our tests on 21 metals, its reflectance near 633 nm missed the measured one by 4 percentage points in the median, but by 19 to 28 in copper, TiN and AuAl₂, and in an earlier test by 38 in VN."}, "notes": ["The spectrum is that of independent particles, without local fields or spin–orbit coupling. The free electrons' damping isn't calculated, but taken as 0.1 eV. The transitions between bands are smeared by 0.1 eV, and their lifetimes, which would smooth peaks and dips, are left out.", "A reflectance is a flat surface's at normal incidence, and the colour is that of its mirror reflection in daylight. They and ε are means over polarisations. The film is free-standing and has that mean ε, and the sunlight is AM1.5G. The sphere is far smaller than the wavelength, and a value for a range is a mean over photon energy.", "The lowest plasmon is taken as the first energy at which ε₁ rises through zero with an ε₂ under 2, or under 5 if that zero is sharp. The strongest peak of energy loss can lie far higher. Over 8 eV ε₁ often grazes zero, so the plasmon can be many eV wide, and another zero could have counted. Its energy hasn't been tested against measurement."], "structure": {"cell": {"a": 14.717, "b": 4.264, "c": 5.587, "beta": 110.84}, "sites": [["Hf", "4i", 0.1968, 0, 0.6247], ["Hf", "4i", 0.4183, 0, 0.1601], ["Rh", "2a", 0, 0, 0], ["Rh", "4i", 0.2052, 0, 0.1197], ["Rh", "4i", 0.3859, 0, 0.6505], ["Ir", "2c", 0, 0, 0.5]], "relaxed_in": "r²SCAN", "starting_structure": "a calculated one from the Alexandria database"}, "values": {"unscreened_plasma_energy_of_free_electrons_eV": 3.19, "least_unscreened_plasma_energy_over_polarisations_eV": 2.94, "polarisation_of_plasmon_and_onset": "in the direction in which the crystal conducts best", "lowest_plasmon_eV": 21.03, "interband_onset_eV": null, "reflectance_percent": {"450 nm": 47, "550 nm": 51, "633 nm": 54, "650 nm": 54}, "permittivity_at_633_nm": {"ε1": 4.9, "ε2": 24}, "interband_ε2": {"0.5 eV": 60, "0.75 eV": 46, "1 eV": 38, "1.25 eV": 32, "1.5 eV": 25, "2 eV": 23, "3 eV": 17, "5 eV": 15}, "colour_CIELAB": {"L*": 77, "a*": 1, "b*": 5, "C*": 5}, "sunlight_absorbed_by_an_opaque_piece_percent": 45, "daylight_through_a_10_nm_film_percent": 22, "width_of_hyperbolic_range_eV": 0.0, "absorption_of_a_small_sphere_in_water_um2_per_um3": {"400 to 700 nm": 12, "700 to 1350 nm": 4.5}, "mean_interband_ε2_from_800_to_2500_nm": 39}, "ground_state": {"method": "r²SCAN", "program": "dft", "energy_above_hull_meV_per_atom": 12, "magnetic_order": "none"}, "notes_on_the_results": {"notes": ["The free electrons' plasma energy is 3.19 eV (3.6 at 5° from c, 3.0 nearly perpendicular to the bc plane and 2.9 along b). The plasmon is given for light polarised in the direction in which the crystal conducts best. That polarisation's ε₁ first rises through zero at 0.56 eV, but with an ε₂ of 49 that is too damped to count as a plasmon. The lowest zero that is sharp, or has little loss, is the plasmon at 21.03 eV.", "For light polarised in the direction in which the crystal conducts best, the ε₂ of the transitions between bands is already over 1 at 0.3 eV, the lowest energy that is looked at, so no onset is given. A clear window, in which it stays under 1 just above the plasmon, is looked for only where the plasmon lies under 5 eV.", "At 633 nm, depending on the polarisation, the reflectance runs from 51 to 55%, a contrast of 4 points.", "The absorption of a small sphere of it in water has no strong, clear peak between 0.5 and 5 eV, but rises to 37 μm² per μm³ by 5 eV. The sphere's plasmon needs ε₁ near −3.5 and a small ε₂.", "From 3.88 eV to 4.96 eV, ε₁ is negative for one polarisation and positive for another, and that is the widest of several such stretches. But to count as hyperbolic it has to be larger in size than ε₂ in both, and no such range is 0.05 eV wide. Within that stretch it comes nearest at 4.44 eV, where ε is −1.5 + 14i along b and 2.2 + 17i perpendicular to the bc plane."]}, "run_times": {"this_property": ["r²SCAN single point with independent-particle optics (10 atoms, 384 k-points, 204 bands, k·p interpolation between the k-points): 99 s on 16 vCPUs (AMD EPYC)."]}}